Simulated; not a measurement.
{"formula": "La2Cu3Ga", "space_group": "Fmmm", "property": "orbital make-up of the electronic states", "method": {"name": "r²SCAN, with Löwdin's projections of the states", "program": "our DFT code", "known_error": "In our tests on 61 crystals, our DFT code and VASP agreed within 0.05 eV on a centre and 1 point on a share nine times in ten, but another choice of orbitals often changes a share by 10 to 60% of itself, and typically moves a centre by 0.1 eV, or by 0.3 for an early metal's d and 0.7 for a metal's p."}, "notes": ["Our DFT code projects the states on free atoms' orbitals, made orthogonal by Löwdin's method, and our own script averages over energy, so counts and shares are approximate.", "A shell's centre is the mean energy of the middle 80% of its filled states, over all its element's atoms, and its marks are the means around their 10% and 90% points. Its count includes its share of the bonds, so a formally empty shell has one too.", "Energies are from the Fermi level, and states are counted down to −12 eV, or −17 for La 5d, Ga 4s and Ga 4p. A shell may have gaps between its marks, so its centre is a mean and needn't be a level. Weight in a distant band can pull a mark far out, and the centre too.", "Densities of states are of both spins, and are converged to about 5%, except beside narrow peaks and in dips. Those at the Fermi level are averaged over about 0.1 eV, so beside a steep edge they take in its tail.", "The rest of the states lies in shells that aren't named, such as most elements' outer s, or in no orbital, as between the atoms. Most metals' empty p shells aren't projected on, so their neighbours' counts and shares take in part of that weight.", "The d shell of La is wide enough to take in part of the neighbours' states, so its weight in the filled states and at the Fermi level can be too high.", "The f shell of La is empty in the free atom, so its count is mixed in from other states, and its weight in the filled states and at the Fermi level depends much on the projection."], "structure": {"cell": {"a": 7.97, "b": 8.634, "c": 15.087}, "sites": [["La", "8f", 0.25, 0.25, 0.25], ["La", "8g", 0.2382, 0, 0], ["Cu", "8i", 0, 0, 0.1675], ["Cu", "16m", 0, 0.2483, 0.4173], ["Ga", "8i", 0, 0, 0.3353]], "relaxed_in": "r²SCAN", "starting_structure": "a calculated one from the Alexandria database"}, "values": {"filled_shells": {"La 5d": {"electrons_per_atom": 2.2, "centre_eV": -2.17, "lower_mark_eV": -5.2, "upper_mark_eV": -0.3}, "La 4f": {"electrons_per_atom": 0.2, "centre_eV": -1.62, "lower_mark_eV": -3.8, "upper_mark_eV": -0.1}, "Cu 3d": {"electrons_per_atom": 9.7, "centre_eV": -3.16, "lower_mark_eV": -3.7, "upper_mark_eV": -2.5}, "Ga 4s": {"electrons_per_atom": 1.3, "centre_eV": -6.3, "lower_mark_eV": -7.2, "upper_mark_eV": -2.3}, "Ga 4p": {"electrons_per_atom": 2.5, "centre_eV": -1.82, "lower_mark_eV": -4.2, "upper_mark_eV": -0.2}}, "states_at_the_fermi_level_per_eV_per_atom": 0.87, "mean_states_per_eV_per_atom_in_ranges_from_the_fermi_level": {"−1.5 to 0 eV": 0.54, "−0.3 to 0 eV": 0.68, "0 to 0.3 eV": 0.9, "0 to 1.5 eV": 0.83}, "shares_at_the_fermi_level_percent": {"La 5d": 42, "Ga 4p": 30, "Cu 3d": 7, "La 4f": 5, "Ga 4s": 1, "the rest": 16}, "states_at_the_fermi_level_per_eV_per_atom_of_its_element": {"La 5d": 1.09, "La 4f": 0.13, "Cu 3d": 0.12, "Ga 4s": 0.036, "Ga 4p": 1.58}}, "ground_state": {"method": "r²SCAN", "program": "our DFT code", "energy_above_hull_meV_per_atom": 37, "magnetic_order": "none"}, "notes_on_the_results": {"notes": ["Within 1.5 eV of the Fermi level the density of states, per eV and atom and averaged over about 0.1 eV, is highest (0.94) at +0.50 eV. Within 1.5 eV of the Fermi level it is lowest (0.26) at −1.35 eV."]}, "run_times": {"this_property": ["Our DFT code, r²SCAN single point with density of states (12 atoms, 7×7×7 k-mesh, 12×12×12 k-mesh for the density of states): 41 s on 16 vCPUs (AMD EPYC)."]}}